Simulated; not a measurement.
{"formula": "Gd4Hf3O12", "space_group": "P-1", "property": "Mössbauer parameters", "of": {"nucleus": "155Gd"}, "method": {"name": "r²SCAN", "program": "dft", "known_error": "In our tests its isomer shifts missed 17 measured ones by 0.02 mm/s on average, of a range of 0.7."}, "notes": ["The parameters are for atoms at rest. Velocities are for the γ ray of 86.5 keV. The coupling is eQVzz, for the ground level's tabulated quadrupole moment Q of +1270 mb (Stone, IAEA, INDC(NDS)-0833, 2021). A site's number counts its element's sites in the structure's order.", "The isomer shift is against a source in SmPd₃, from the density at the nucleus by a straight line that is fitted to the measured shifts of 17 sites. Thirteen of those sites are in closely related silicides, and none is in an oxide. In our tests on three metals, Vzz was 0.4 to 1.6 times the measured one.", "Spin–orbit coupling is left out, which can move the gradients at and beside Gd and Hf. In our tests it moved some heavy elements' by next to nothing, and Bi's in Bi₂Se₃ by over half.", "The gradients are those of the magnetic state, whose order, uneven filling of the orbitals or slight distortion can give a site a gradient or an asymmetry that the structure's symmetry forbids.", "Where the asymmetry is near 1, the signs and Vzz's axis say little.", "The remaining notes are on the crystal's structure and ground state.", "The gap in r²SCAN is typically 20 to 30% too narrow, by our tests.", "r²SCAN can choose the wrong magnetic order, or give one to a crystal that really has none."], "caution": "The crystal's structure or ground state is in some doubt; see the notes after the results.", "values": {"sites": {"Gd1": {"isomer_shift_mm_per_s": 0.51, "quadrupole_coupling_mm_per_s": 7.73, "Vzz_1e21_V_per_m2": 17.6, "asymmetry": 0.87, "Vzz_axis": "at 90° to its shortest bond (to O)"}, "Gd2": {"isomer_shift_mm_per_s": 0.51, "quadrupole_coupling_mm_per_s": 4.35, "Vzz_1e21_V_per_m2": 9.88, "asymmetry": 0.92, "Vzz_axis": "at 87° to its shortest bond (to O)"}, "Gd3": {"isomer_shift_mm_per_s": 0.53, "quadrupole_coupling_mm_per_s": -9.32, "Vzz_1e21_V_per_m2": -21.2, "asymmetry": 0.41, "Vzz_axis": "at 21° to its shortest bond (to O)"}, "Gd4": {"isomer_shift_mm_per_s": 0.51, "quadrupole_coupling_mm_per_s": -7.51, "Vzz_1e21_V_per_m2": -17.1, "asymmetry": 0.42, "Vzz_axis": "towards a neighbouring O"}}, "mean_isomer_shift_mm_per_s": 0.51}, "structure": {"cell": {"a": 6.396, "b": 6.508, "c": 12.81, "alpha": 99.17, "beta": 99.05, "gamma": 99.33}, "sites": [["Gd", "2i", 0.1164, 0.1319, 0.4005], ["Gd", "2i", 0.1909, 0.3876, 0.6822], ["Gd", "2i", 0.2071, 0.3903, 0.1811], ["Gd", "2i", 0.3561, 0.6975, 0.9493], ["Hf", "2i", 0.107, 0.1411, 0.9046], ["Hf", "2i", 0.3523, 0.669, 0.4485], ["Hf", "2i", 0.4898, 0.9923, 0.7463], ["O", "2i", 0.0612, 0.8363, 0.9618], ["O", "2i", 0.0661, 0.4095, 0.8435], ["O", "2i", 0.0943, 0.817, 0.4622], ["O", "2i", 0.0987, 0.4374, 0.3442], ["O", "2i", 0.1794, 0.0536, 0.7197], ["O", "2i", 0.1885, 0.0293, 0.2036], ["O", "2i", 0.3118, 0.3964, 0.0249], ["O", "2i", 0.3311, 0.4222, 0.533], ["O", "2i", 0.4197, 0.0736, 0.9034], ["O", "2i", 0.4294, 0.7059, 0.2974], ["O", "2i", 0.4275, 0.6852, 0.7784], ["O", "2i", 0.4832, 0.1213, 0.4099]], "relaxed_in": "r²SCAN", "starting_structure": "a guess, made by putting other elements into another crystal's structure, and relaxing or resizing it with learned potentials"}, "ground_state": {"method": "r²SCAN", "program": "dft", "energy_above_hull_meV_per_atom": 15, "magnetic_order": "antiferromagnetic", "kind_of_order_is_decided_in_this_method": false}, "notes_on_the_results": {"notes": ["No hyperfine field is given, since in our tests at Eu and Gd its contact part was 3 to 8 times the whole measured field.", "The remaining notes are on the crystal's structure and ground state.", "The crystal lies 15 meV per atom above another structure of this formula, one built by analogy with a form of Y₄Zr₃O₁₂, in space group P-1 too but with its atoms arranged differently.", "The magnetic order is undecided, since the lowest states are too close to rank with confidence."]}, "run_times": {"this_property": ["r²SCAN single point with electric field gradients (38 atoms, 100 k-points, spin-polarised): 5.1 min on 16 vCPUs (AMD EPYC)."]}}